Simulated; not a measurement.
{"material": "amorphous Al₅₂Ca₃₅Si₁₃ oxide", "nominal_atomic_percent": {"Al": 21.76, "Ca": 14.64, "O": 58.16, "Si": 5.44}, "how_its_cells_were_made": "The learned potential PET-MAD-S 1.6 cooled 6 melts of about 101 atoms (starting temperature 3200 to 3800 K) at 71 to 83 K/ps, with its pressure corrected to DFT's, to 45% of their starting temperature, and then to 300 K in a few ps. VASP, in r²SCAN+rVV10 without spin, then relaxed each glass's atoms and volume at 0 K. Springs kept the hot anions from pairing. So fast a quench leaves more disorder than a real glass has, and the composition may really crystallise or unmix.", "cell": "Number 5 of 6. One cell's values scatter about the glass's.", "atoms_in_the_cell": {"Al": 22, "Ca": 15, "O": 58, "Si": 5}, "structure": {"method": "A learned potential's quench, last relaxed in r²SCAN+rVV10 by our DFT code.", "cubic_cell_side_angstrom": 10.901, "positions_angstrom": {"Al": [[7.54, 9.19, 6.15], [10.17, 7.78, 6.27], [2.26, 9.03, 8.83], [7.74, 0.03, 10.13], [6.22, 5.43, 10.24], [6.66, 6.72, 7.68], [3.93, 4.25, 3.0], [8.15, 7.38, 3.89], [2.13, 8.88, 5.77], [2.05, 4.32, 5.43], [1.2, 7.73, 0.53], [2.36, 1.34, 6.64], [10.08, 5.17, 4.81], [9.12, 2.1, 4.44], [9.15, 8.64, 1.11], [7.48, 1.17, 6.99], [5.77, 6.78, 2.5], [0.51, 0.75, 9.49], [7.6, 4.03, 6.29], [5.14, 1.81, 5.12], [1.1, 5.15, 2.35], [4.69, 2.98, 0.29]], "Ca": [[4.6, 9.94, 6.66], [9.78, 8.59, 9.09], [4.64, 3.62, 7.67], [9.26, 5.4, 1.18], [1.82, 2.14, 3.47], [4.1, 9.73, 3.19], [3.39, 5.72, 0.09], [10.09, 1.2, 1.25], [10.7, 10.84, 6.73], [4.77, 6.52, 5.29], [7.2, 10.43, 2.95], [1.74, 6.09, 7.83], [0.3, 10.01, 3.44], [8.8, 2.68, 9.67], [5.96, 8.38, 10.86]], "O": [[6.04, 2.91, 1.39], [8.85, 3.85, 5.0], [0.74, 9.89, 8.92], [8.95, 1.24, 5.98], [3.72, 10.3, 0.57], [6.73, 6.41, 3.92], [8.35, 6.71, 8.25], [10.56, 1.49, 3.6], [0.12, 2.55, 9.95], [9.25, 6.71, 5.17], [10.86, 7.22, 7.73], [5.73, 8.54, 2.22], [5.34, 0.3, 4.28], [2.64, 8.26, 7.32], [3.52, 3.73, 1.37], [5.05, 4.19, 9.93], [4.45, 3.08, 4.15], [3.31, 5.02, 6.41], [2.06, 10.67, 5.83], [9.52, 10.03, 2.07], [7.79, 1.85, 3.24], [5.9, 6.19, 0.85], [3.61, 10.22, 8.88], [8.69, 4.1, 7.73], [9.61, 0.41, 9.89], [5.75, 6.74, 9.17], [1.82, 6.47, 1.53], [2.29, 7.71, 10.03], [10.46, 5.27, 3.13], [7.62, 0.88, 0.84], [8.53, 7.38, 2.17], [1.31, 0.62, 0.22], [0.55, 4.21, 0.94], [1.47, 9.17, 1.47], [6.28, 8.01, 6.61], [2.32, 0.22, 2.64], [7.49, 1.24, 8.73], [0.58, 5.16, 5.82], [2.17, 4.42, 3.59], [4.13, 1.54, 6.63], [6.69, 10.6, 6.64], [0.45, 8.66, 5.28], [5.93, 10.46, 10.05], [4.24, 1.65, 10.18], [3.57, 8.49, 4.88], [1.81, 2.61, 5.59], [4.36, 5.92, 3.08], [7.89, 4.95, 10.06], [6.37, 5.2, 6.79], [6.56, 2.55, 6.2], [8.08, 9.17, 10.66], [10.32, 5.03, 9.6], [7.94, 9.01, 4.47], [2.02, 4.58, 9.58], [8.73, 3.15, 1.13], [1.21, 1.3, 7.94], [10.37, 7.67, 0.25], [9.13, 9.11, 6.9]], "Si": [[2.19, 10.57, 1.13], [0.66, 4.03, 10.23], [7.48, 2.29, 1.68], [4.41, 0.07, 10.08], [8.92, 5.31, 8.79]]}}, "density": {"method": "The volume that VASP's r²SCAN+rVV10 gave after the learned potential's quench.", "known_error": "It was 4% from the measured density (root mean square) in 45 oxide glasses and dense films.", "g_per_cm3": 2.9}, "thermal_conductivity": {"method": "Calculated by the harmonic theory of Allen and Feldman, in r²SCAN+rVV10 without spin, by our plane-wave PAW DFT code. That relaxed the cell's atoms again at its volume, to 0.003 eV/Å, and found its force constants by perturbation theory, at 500 eV and Γ. They were interpolated to 4×4×4 wavevectors, with the long-ranged forces of the Born charges. A mode's diffusivity sums its couplings to the others by the heat flux, and we gave that sum's delta function a Gaussian's standard deviation of 1.3 meV, which is four spacings of the lower half of the modes. The modes have Bose–Einstein statistics, and the structure is frozen at every temperature. Anharmonicity, the long free paths of sound waves, any electrons' heat and a film's interfaces are left out.", "known_error": "It usually reads low, and it failed its check on films. For about 55 bulk oxide glasses at room temperature, it gave a median 0.8 of the measured value, and 0.65 to 1.1 for eight in ten. About a quarter of those were measured as diffusivities, which we multiplied by our own heat capacities. For 19 oxide and nitride films the median was 0.8 too, but that range was 0.5 to 1.6, and it predicted the changes between one laboratory's films no better than assuming none. In–Zn and In–Ga–Zn oxides read 0.45 to 0.75, and no oxide of Hf or Zr could be checked. Other temperatures are nearly unchecked, and the cold values can be much lower still, as Si₃N₄'s was at 100 K.", "at_300_k_w_per_m_k": 1.08, "along_x_y_and_z_at_300_k_w_per_m_k": [1.04, 1.07, 1.12], "by_temperature_w_per_m_k": {"100 K": 0.526, "150 K": 0.75, "200 K": 0.901, "250 K": 1.0, "300 K": 1.08, "400 K": 1.17, "500 K": 1.22, "600 K": 1.25}}, "dielectric_response": {"method": "Perturbation theory in r²SCAN+rVV10 by our DFT code, on a shifted 2×2×2 mesh, with the ions' part from the harmonic modes at Γ. One soft mode can dominate that part in a cell.", "known_error": "These weren't themselves checked against measurements. In 356 oxide cells both constants were a median 2% above those of a method in VASP, whose static constant erred by about 25% against measured oxides. That one was 1.6 to 1.8 times too high for five of nine films with much La or Zr, and only 0.4 to 0.6 of the four highest measured constants, those of Nb₂O₅, SrTa₂O₆, LaLuO₃ and a bismuth borate.", "electronic_dielectric_constant": 2.78, "static_dielectric_constant": 8.89, "mean_born_charges_e": {"Al": 2.59, "Ca": 2.31, "O": -1.85, "Si": 3.09}}, "run_times": ["r²SCAN+rVV10 relaxation, perturbation theory with a field and Allen–Feldman sums in our DFT code (100 atoms): 342 s on 16 vCPUs (AMD EPYC)."]}